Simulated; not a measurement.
{"formula": "RaTe3", "space_group": "P-42_1m", "property": "refractive index and optical absorption", "method": {"name": "r²SCAN+rVV10 by independent particles, moved to HSE06's gap, without excitons, local fields, phonons or spin–orbit coupling", "program": "dft", "known_error": "In our tests on 54 crystals with direct gaps over 1.2 eV, it missed the refractive index measured below the gap by 3% on average, while Abbe numbers were about a quarter too high, and absorption near the edge was often only half the measured."}, "notes": ["Local fields, which are strong in a molecule or a molecular ion, would lower the index most along its bonds, and can halve the birefringence. If p, d or f levels of Te form a band edge, spin–orbit coupling mixes them, which can brighten a weak or forbidden transition, though not one that parity forbids, and can shrink the spread between polarisations.", "The onsets share the error of HSE06's gap. In our tests on 150 semiconductors to which it gave 1 to 4 eV, HSE06 missed the measured gap by 0.3 eV on average, and was up to about 1 eV too narrow in ionic ones.", "The remaining notes are on the crystal's structure and ground state.", "Nearly all the compounds of Ra from which the hull is built are copies of like elements' compounds, so a missing competing phase is likelier than usual.", "Without spin–orbit coupling, a narrow gap in r²SCAN+rVV10 of a compound of Sb, Te, Hg or Tl can be too wide as well as too narrow.", "With spin–orbit coupling a gap in r²SCAN+rVV10 is usually too narrow, so it needn't be nearer the real one than the gap without."], "caution": "Some of these results are doubtful; see the notes after them.", "structure": {"cell": {"a": 8.083, "c": 4.51}, "sites": [["Ra", "2a", 0, 0, 0], ["Te", "2c", 0, 0.5, 0.1283], ["Te", "4e", 0.1975, 0.6975, 0.4957]], "relaxed_in": "r²SCAN+rVV10", "starting_structure": "a guess, made by putting other elements into another crystal's structure, with its cell estimated from like compounds, by learned potentials and a fit to DFT's volumes"}, "values": {"refractive_index_at_long_wavelengths": 3.18, "electronic_permittivity": 10.1, "refractive_index_at_589_nm": 4.14, "refractive_index_at_589_nm_by_polarisation": {"across c": 3.94, "along c": 4.5}, "birefringence_at_long_wavelengths": 0.143, "birefringence_at_589_nm": 0.565, "abbe_number": null, "onset_of_direct_absorption_at_1_per_μm_eV": 1.78, "onset_above_band_gap_eV": 0.19, "onset_of_direct_absorption_at_10_per_μm_eV": 2.21, "direct_absorption_at_589_nm_per_μm": 6.2, "efficiency_of_an_ideal_solar_cell_0.5_μm_thick_by_direct_absorption_percent": 24.3}, "ground_state": {"method": "r²SCAN+rVV10", "program": "dft", "energy_above_hull_meV_per_atom": 0, "magnetic_order": "none"}, "notes_on_the_results": {"notes": ["Every transition is moved up by 0.44 eV, which makes the least direct gap 1.61 eV, as in HSE06. That is also its band gap, to within 0.02 eV.", "The transition across r²SCAN+rVV10's least direct gap, at Γ, is weak: its Kane energy 2|p|²/m is 0.07 eV, as a mean over polarisations (0.10 across c and 0.00 along c). That is summed over the 2 transitions within about 0.03 eV of the lowest. The first transition at that point whose mean Kane energy is 1 eV or more lies 1.32 eV higher.", "Some polarisation reaches 1 per μm at 1.77 eV, and at 1.94 eV all of them do, a spread of 0.17 eV. By axis, it is first reached at 1.77 eV across c and 1.94 eV along c.", "Up to 9 eV, the mean ε₂, smoothed by 0.1 eV, has peaks of 19 at 2.9 eV and 8.7 at 5.7 eV.", "Light of 589 nm lies above the direct gap, so the index there is the real part of a complex one, which we haven't tested and which can change fast with the wavelength. The mean index rises by 0.6468 from 656 to 486 nm, for an Abbe number of 4.9, which doesn't count, since the crystal absorbs at or near those wavelengths.", "Sunlight (AM1.5G) offers 25.6 mA/cm² above the band gap of 1.60 eV, of which a film 500 nm thick on a mirror, with no reflection at its front, absorbs 20.5. With only the radiative loss of a perfect absorber with that gap, a film's efficiency would be 24.3%.", "Spin–orbit coupling, which is left out, narrows the least direct gap by 0.19 eV, and may move the onsets by as much. The absorption at 589 nm could then be much stronger."]}, "run_times": {"this_property": ["HSE06 single point with band energies (8 atoms, 54 k-points, bands at 6 k-points): 41 s on 32 vCPUs (Intel Xeon).", "r²SCAN+rVV10 single point with independent-particle optics, 2 runs (8 atoms, 54 k-points): 50 s (1 k-point for the optics, 25 empty bands) and 7.8 min (61 empty bands, k·p interpolation between the k-points) on 4 vCPUs (Intel Xeon).", "Together these used 56 vCPU-minutes."]}}